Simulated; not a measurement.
{"kind": "the pinning of a ferroelectric domain wall by a point defect", "material": "BaTiO₃", "phase": "the tetragonal perovskite (P4mm), whose non-polar parent is cubic", "condition": "a bulk crystal with a and b held at SrTiO₃'s measured lattice constant (doi:10.1007/s002690000103) and c relaxed, as in an epitaxial film", "wall": "180° wall on (100)", "defect": "Al in place of Ti, with a charge of −1", "site": "at (0.5, 0.5, 0.5) of the non-polar parent's cell", "method": "Plane-wave PAW DFT at 0 K, with no applied field and no zero-point energy, in our DFT code, whose builds are named with the runs below. The main method is r²SCAN+rVV10, on whose forces the structures were relaxed. The periodic cell has 180 sites and two walls, and is 35 Å long. Its vectors are held at the clean cell's, midway through a step. The defect repeats every 7.8 Å along the wall, one to 65 Å², and every energy is for that area. A uniform background balances its charge, with no correction. Its images make a charged sheet, whose field can attract a wall that is more polarisable than a domain. One wall was put at 4 places, 3.9 Å apart. At each, the defect began on its own site, wherever the switching had carried that, and its diffusion wasn't searched. Deep in a domain the defect lies 9.7 Å or more from either wall. Each time DFT relaxed it, the learned potential PET-MAD then relaxed 11 shaken copies, and DFT tried the lowest other forms that it found, and those from the wall's other places, if any. A wall's stated distance leaves out any slide or lean of under a fifth of a step. At its lowest place, the host's moves and any empty site count from a clean cell whose wall lies only about there, which can shift them by 0.1 Å or more. A climbing elastic band joins each place to the next. It began on the clean wall's path, and on another too where PET-MAD found a lower one from other orders of the moving rows. The wall was held flat, so that all the rows of atoms in one plane reverse together, and PET-MAD proposed the band's steps. A wall that moves row by row meets lower barriers. The values in r²SCAN, PBEsol, LDA and HSE06 are single points on the main method's structures, which tend to agree better than separate relaxations would. In one test such points' barriers in the LDA and HSE06 changed by 15 mJ/m² with the cell's length, or about a fifth of a typical 180° wall's. Our DFT code's energies are on a shifted 3×3×1 k-mesh, where the relaxations and the images of the bands had 2×2×1, at a cutoff of 540 eV (510 in HSE06). Its search for lower electronic states was on for each of those points, which were closed shells, without spin.", "numerical_checks": "For 55 cases in AlN, GaN and ZnO, a cell of 1.5 or 2 times the area, with longer columns, changed 54 bindings by 0.012 eV on average (7% of their mean size, and 0.15 eV at most, though some under 0.04 eV rose by half or more), and one by 0.22 eV, or 46% (GaN's N vacancy with a charge of +3, which took another form in the wider cell). But the barrier through the defect, less the clean wall's, fell in 46 of the 47 that have one, on average by about 100% of its mean size, and in nine enough to change its sign. For three defects in PbTiO₃, at 2.25 times the area, those two changes were 27% and 87%. For six at HfO₂'s Pbca wall, at twice the area, they were 7% and 104%, and for a charged vacancy the second changed sign. At another of HfO₂'s (010) walls three bindings fell by 8 to 38%, most for a charged vacancy that had held the wall partway through a step. So barriers, and such bindings, hold only for the cell that is named. Other walls of fluorites, and the niobates, hadn't been compared so. In 16 cases VASP's bindings on the same structures differed by 4% on average. Three times as many shaken copies changed none of 15 defects in AlN, HfO₂ and PbTiO₃ by over 1 meV, but shakes can miss a lower form altogether. Only fluorites can have had such starts, and the method says if they did. ", "series": ["The 180° wall on (100), in BaTiO₃, a bulk crystal with a and b held at SrTiO₃'s measured lattice constant (doi:10.1007/s002690000103) and c relaxed, as in an epitaxial film, with a defect at (0.5, 0.5, 0.5) of the non-polar parent's cell, in a supercell of 180 sites, changing the defect"], "lab_check": "No measured barrier or binding energy was found, nor any directly measured wall energy, so those are unchecked. The check on walls' widths was missed. In the main method PbTiO₃'s 90° wall has a width 2ξ of 3.5 Å, against 10 to 15 Å imaged at room temperature (65 to 77% less), and its energy of 70 mJ/m² is 40% above an estimate from those images (both as quoted in arXiv:cond-mat/0109257). Its 180° wall on SrTiO₃'s lattice goes from −90% to +90% in 1.4 cells, against 2 to 3 (arXiv:2209.01912). BaTiO₃'s 90° wall couldn't be compared, since its unstrained tetragonal phase is unstable at 0 K. PbTiO₃'s c/a is 1.086 in the main method and 1.167 in plain r²SCAN, against 1.064 at room temperature (2 and 10% more; doi:10.1107/S2052520616005114). Fe paired with an oxygen vacancy pins walls more than Nb does, as the hardening of PZT suggests (PMC5458888).", "frame": "The wall lies in the xy plane, with the domain A above it and B below, and a step moves it upwards, so that B grows. From the non-polar parent, A's cations are shifted against its anions towards +x, and B's towards −x, and at a 90° wall both towards +z as well. A row is a line of atoms along x.", "meanings": "The binding energy is how far the lowest of the wall's places lies below the defect deep in the domain that it prefers. It's about zero or negative for a defect that repels the wall. The highest climb is the largest rise from any place to a later one as the wall passes, where steps beyond those calculated are taken to have the clean barrier.", "binding_energy_eV": {"r²SCAN+rVV10": 0.008, "r²SCAN": 0.008, "PBEsol": 0.01, "LDA": 0.011, "HSE06": 0.008}, "energy_deep_in_B_less_that_deep_in_A_eV": {"r²SCAN+rVV10": 0.0, "r²SCAN": 0.0, "PBEsol": -0.001, "LDA": -0.001, "HSE06": -0.001}, "clean_wall's_barrier_eV": {"r²SCAN+rVV10": 0.321, "r²SCAN": 0.337, "PBEsol": 0.335, "LDA": 0.378, "HSE06": 0.435}, "barrier_of_the_step_through_the_defect_upwards_and_downwards_eV": {"r²SCAN+rVV10": [0.193, 0.193], "r²SCAN": [0.205, 0.205], "PBEsol": [0.183, 0.184], "LDA": [0.225, 0.226], "HSE06": [0.277, 0.278]}, "highest_climb_to_pass_the_defect_upwards_and_downwards_eV": {"r²SCAN+rVV10": [0.329, 0.329], "r²SCAN": [0.345, 0.345], "PBEsol": [0.345, 0.346], "LDA": [0.388, 0.389], "HSE06": [0.442, 0.443]}, "agreement": "Every method puts the defect's binding energy to the wall within 0.02 of zero. The methods agree on the sign of the barrier of the step through the defect, as the mean of its two directions, less the clean wall's, and span 18% of the largest value. Every method puts the highest climb to pass the defect, in the harder direction, less the clean wall's barrier within 0.02 of zero.", "as_the_wall_passes": {"states": ["defect deep in A", "wall 5.8 Å below the defect", "top of band 1", "wall 1.9 Å below the defect", "top of band 2", "wall 1.9 Å above the defect", "top of band 3", "wall 5.8 Å above the defect", "defect deep in B"], "energies_eV": {"r²SCAN+rVV10": [0.0, -0.001, 0.315, -0.008, 0.185, -0.008, 0.315, -0.001, 0.0], "r²SCAN": [0.0, 0.0, 0.332, -0.008, 0.197, -0.008, 0.331, -0.001, 0.0], "PBEsol": [0.0, -0.001, 0.328, -0.011, 0.172, -0.011, 0.328, -0.001, -0.001], "LDA": [0.0, -0.001, 0.371, -0.011, 0.214, -0.011, 0.37, -0.001, -0.001], "HSE06": [0.0, 0.0, 0.43, -0.007, 0.27, -0.008, 0.43, -0.001, -0.001]}}, "in_r²SCAN+rVV10": {"clean_wall_energy_mJ_per_m2": 18, "single_domain": {"lattice_Å": {"a": 3.905, "c": 4.159}, "tensile_stress_GPa": {"a": -4.9, "c": 0.0}, "change_of_polarisation_as_the_wall_passes_by_Berry_phases_µC_per_cm2": 86.8}, "deep_in_A": {"Al in place of Ti": {"distances_to_the_nearest_counter_ions_Å": [1.86, 1.93, 1.93, 1.94, 1.94, 2.46], "Bader_charge": 2.58}, "furthest_move_of_a_host_atom": "O, by 0.10 Å"}, "deep_in_B": {"Al in place of Ti": {"distances_to_the_nearest_counter_ions_Å": [1.87, 1.93, 1.93, 1.94, 1.94, 2.45], "Bader_charge": 2.58}, "furthest_move_of_a_host_atom": "O, by 0.10 Å"}, "at_the_lowest_of_the_wall's_places": {"Al in place of Ti": {"distances_to_the_nearest_counter_ions_Å": [1.88, 1.93, 1.93, 1.94, 1.94, 2.45], "Bader_charge": 2.58}, "furthest_move_of_a_host_atom": "Ti, by 0.10 Å"}}, "from_the_last_filled_level_to_the_first_empty_one_on_the_k-mesh_deep_in_A_deep_in_B_and_at_the_lowest_place_eV": {"r²SCAN+rVV10": [2.44, 2.44, 2.44], "HSE06": [3.52, 3.52, 3.52], "with_the_walls_and_no_defect": {"r²SCAN+rVV10": 2.52, "HSE06": 3.63}}, "structure_in_r²SCAN+rVV10": {"about": "The atoms within 3.9 Å of the defect at the lowest of the wall's places, in Å from it.", "atoms": ["Al 0.000 0.000 0.000", "O 1.875 -0.001 -0.003", "O -0.193 -0.001 1.922", "O -0.167 -0.001 -1.926", "O -0.200 1.930 -0.003", "O -0.199 -1.931 -0.003", "O -2.446 -0.001 0.005", "Ba 1.880 1.943 -1.922", "Ba 1.880 -1.943 -1.922", "Ba 1.939 1.941 1.921", "Ba 1.939 -1.943 1.921", "Ba -2.190 1.929 1.908", "Ba -2.190 -1.931 1.908", "Ba -2.252 1.930 -1.911", "Ba -2.252 -1.932 -1.911", "Ti -0.047 -0.001 3.823", "Ti -0.299 -0.002 -3.826"]}, "run_times": ["r²SCAN+rVV10 relaxation of the unit cell in our DFT code, with starts or steps proposed by the learned potential PET-MAD, and its Berry phases, 2 runs (5 atoms): 30 to 33 s each on 8 vCPUs (AMD EPYC).", "r²SCAN+rVV10 relaxations and elastic bands of a clean wall in our DFT code, with starts or steps proposed by the learned potential PET-MAD (45 atoms): 736 s on 8 vCPUs (AMD EPYC).", "r²SCAN+rVV10 single points in our DFT code, with a search for lower electronic states (45 atoms): 212 s on 8 vCPUs (AMD EPYC).", "r²SCAN+rVV10 relaxations and elastic bands of the clean wall in the defect's cell, in our DFT code, with starts or steps proposed by the learned potential PET-MAD (180 atoms): 3,442 s on 16 vCPUs (AMD EPYC).", "r²SCAN+rVV10 relaxations of the defect with the wall at one place, in our DFT code, with starts or steps proposed by the learned potential PET-MAD, 6 runs (180 atoms): 226 to 537 s each on 16 vCPUs (AMD EPYC, Intel Xeon).", "r²SCAN+rVV10 relaxations in our DFT code, where the defect's forms at the wall's places differed, from each other's: 15 s on 16 vCPUs (Intel Xeon).", "r²SCAN+rVV10 elastic bands of one step of the wall, in our DFT code, with starts or steps proposed by the learned potential PET-MAD, 3 runs (180 atoms): 970 to 1,862 s each on 16 vCPUs (Intel Xeon).", "r²SCAN+rVV10 single points in our DFT code, with a search for lower electronic states, 2 runs (180 atoms): 2,652 to 5,231 s each on 16 vCPUs (Intel Xeon, Intel Xeon Platinum 8488C).", "r²SCAN single points in our DFT code, with a search for lower electronic states, 2 runs (180 atoms): 2,576 to 2,890 s each on 16 vCPUs (Intel Xeon, Intel Xeon 6975P-C).", "PBEsol single points in our DFT code, with a search for lower electronic states, 2 runs (180 atoms): 844 to 1,127 s each on 16 vCPUs (Intel Xeon, Intel Xeon 6975P-C).", "LDA single points in our DFT code, with a search for lower electronic states, 2 runs (180 atoms): 327 to 803 s each on 16 vCPUs (AMD EPYC, Intel Xeon 6975P-C).", "HSE06 single points in our DFT code, with a search for lower electronic states, 2 runs (180 atoms): 205 to 352 s each on one H100."]}